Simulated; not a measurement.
{"fragment": "H", "formula": "H", "covered_by": "H*, 14 in the cell, or 13.8 a nm²", "face": "Ru(0001)", "about": "Part of a network of reactions for the thermal atomic layer deposition of Ru on itself. The slab was cut from the crystal at rev-vdW-DF2's lattice (a = 2.711, c = 4.276 Å), and is 6.4 Å thick, with its lowest 50% of atoms held. In rev-vdW-DF2's tests of this slab with Cl, CO and an adatom, a finer k-mesh than the energies' moved an energy of adsorption by up to 0.01 eV (0.5%), a wider cell (where the site was the same) by 0.01 eV (0.6%), and more held layers by 0.07 eV (3.3%), where the percentages are of those energies' mean size.", "method": "Plane-wave PAW DFT in our DFT code. rev-vdW-DF2 made the structures and vibrations, from starts that learned potentials proposed, and r²SCAN+rVV10, optB88-vdW and RPBE are single points on those structures. optB88-vdW is close kin to rev-vdW-DF2, so their agreement shows little. RPBE has no dispersion, so it binds large fragments too weakly, to the slab and to each other. A star marks what is adsorbed. Energies are electronic, with no zero-point energy unless they say so. PET-MAD ran with D3 dispersion. The slab is Ru64, with its lowest 32 atoms held, in a cell of 1.02 nm² by 20 Å, with a dipole correction. Its k-mesh is 2×2 shifted for structures and 3×3 shifted for energies, which are extrapolated from a Gaussian smearing of 0.2 eV. Each energy had a search for lower electronic states. rev-vdW-DF2's also tested for a magnet, and the other methods have spin only where it found one. In a bond or a structure the slab's atoms are marked (s) and the layer's (l), and z is from the slab's highest atom under the layer alone. Atoms count as bonded within 1.22 times the sum of their covalent radii plus 0.1 Å, and hollows of different stacking aren't told apart. Wavenumbers are with the slab held still, so by the reduced mass the stretch of a bond to one of its atoms is too low, by up to about half where that atom is much the lighter. The layer is held still too, so the stretch of a heavy atom's bond to one of its light atoms can be several times too low. The layer's copies are spectators, and whatever the equation names is added to them. Every structure has that same count, which stay whole on the slab but are arranged anew, and its energy is taken against the layer alone, as its own search arranged it, which needn't be the lowest way. What is added can squeeze the spectators into the rest of a small cell, which can cost more than on a wide face at this coverage. Only a metal atom that is added, bare or in a complex, may bond to spectators, and not if one of its ligands is their like. Any other bond to one counts as another species, and so as another step. Whether such a layer would form, or last at a process's temperature, isn't tested here.", "the_layer_alone_in_rev-vdW-DF2": {"copies_by_their_bonds": {"H to 3 Ru": 14}}, "known_errors": ["Against 9 binding energies of H, O and small molecules on Ru, Rh and Ir, derived from measurements, the mean absolute error was 0.33 eV (29% of the mean size) in rev-vdW-DF2, 0.49 (43%) in r²SCAN+rVV10, 0.33 (29%) in optB88-vdW and 0.29 (25%) in RPBE. In rev-vdW-DF2, all of them were too strong. RPBE's error is mostly that of NH₃ and two alkanes, which it binds too weakly or not at all. In rev-vdW-DF2, 7 differences between them of over 0.2 eV (0.61 on average) were 25% off, and 100% had the right sign. So rev-vdW-DF2 missed our pass mark (0.2 eV and 25%, with differences under 50% off and 85% right in sign). Trends between faces are barely tested. No measured case had a halogen, a precursor or a large ligand, or was on Mo or a compound.", "That check is of clean faces. Among spectators only two values were checked, water's binding among O on Ru and CO's barrier to burning among O on Rh (with 0.44 of a layer, against the measured 0.5), and the mean absolute error was 0.18 eV (20% of the mean size) in rev-vdW-DF2, 0.33 (37%) in r²SCAN+rVV10, 0.18 (21%) in optB88-vdW and 0.27 (30%) in RPBE. These are too few for a pass.", "A lower arrangement may exist. A fragment that is no step's reactant has seldom had such a start.", "Of 161 random states and tops on covered faces, a search twice as long from another seed found one lower by over 0.1 eV for 29 (18%), by 1.12 eV at most, and only a higher one for 25. It found one for 1 of the 2 that had none.", "In 14 random cases with no spin in the narrower cells, VASP's r²SCAN+rVV10 gave the saddles' heights over their two ends within 0.008 eV of this program's on average (1.0% of their mean size), and 0.04 eV at worst."], "search": "The learned potential PET-MAD relaxed 56 starts, and then 32 changes to the lowest. Another learned potential relaxed the lowest again. DFT relaxed 3 of the proposed structures.", "reaction": "0.5 H2(g) → H*", "its_energy_eV": {"covered": {"rev-vdW-DF2": -0.5, "r²SCAN+rVV10": -0.6, "optB88-vdW": -0.44, "RPBE": -0.35, "range": "0.25 eV, 53% of their mean size (0.16 eV without RPBE)", "signs": "agree"}, "clean": {"rev-vdW-DF2": -0.62, "r²SCAN+rVV10": -0.73, "optB88-vdW": -0.56, "RPBE": -0.47}}, "rise_from_the_clean_face_eV": {"rev-vdW-DF2": 0.12, "r²SCAN+rVV10": 0.13, "optB88-vdW": 0.11, "RPBE": 0.12, "range": "0.02 eV, 17% of their mean size (0.02 eV without RPBE)", "signs": "agree"}, "in_rev-vdW-DF2": {"bonded": "H to 3 Ru", "bonded_on_the_clean_face": "H to 3 Ru", "bonds_to_the_slab_Å": {"H1–Ru(s)": [1.88, 1.89, 1.89]}, "bader_charge_e": -0.23, "work_function_eV": {"the_layer_alone": 5.24, "with_it": 5.22}, "wavenumbers_cm-1": "836 855 1139", "to_the_nearest_spectators_Å": ["H1–H(l) 2.70", "H1–H(l) 2.71", "H1–H(l) 2.71"], "structure_Å": "H1 0.00 0.00 1.04; Ru(s) -1.36 0.79 0.00; Ru(s) 0.00 -1.56 0.00; Ru(s) 1.35 0.80 0.00; H(l) -1.36 -2.34 1.04; H(l) -1.36 2.35 1.05; H(l) 1.36 -2.34 1.03"}, "run_times": ["a search for a fragment's layers with the learned potential PET-MAD (88 atoms): 776 s on 16 vCPUs (AMD EPYC).", "anneals by molecular dynamics, and relaxations with a learned potential, and not DFT (78 atoms): 102 s on one shared H100.", "relaxations with a learned potential, and not DFT, 2 runs (78 to 79 atoms): 1 s each on one shared H100.", "rev-vdW-DF2 relaxation of a slab in our DFT code, 7 runs (78 to 79 atoms): 24 to 70 s each on 16 vCPUs (AMD EPYC).", "rev-vdW-DF2 single point on a slab in our DFT code, with a search for lower electronic states, 4 runs (78 to 79 atoms): 16 to 195 s each on 16 vCPUs (AMD EPYC).", "a search for a fragment's poses with the learned potential PET-MAD (65 atoms): 41 s on 16 vCPUs (AMD EPYC).", "a search for a fragment's poses among spectators with the learned potential PET-MAD (79 atoms): 72 s on 16 vCPUs (AMD EPYC).", "r²SCAN+rVV10 single point on a slab in our DFT code, with a search for lower electronic states, 2 runs (78 to 79 atoms): 88 to 92 s each on 16 vCPUs (AMD EPYC).", "optB88-vdW single point on a slab in our DFT code, with a search for lower electronic states, 2 runs (78 to 79 atoms): 27 to 40 s each on 16 vCPUs (AMD EPYC).", "RPBE single point on a slab in our DFT code, with a search for lower electronic states, 2 runs (78 to 79 atoms): 24 to 25 s each on 16 vCPUs (AMD EPYC).", "rev-vdW-DF2 force constants of an adsorbate by finite differences in our DFT code (79 atoms): 55 s on 16 vCPUs (AMD EPYC)."]}